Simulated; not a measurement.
{"formula": "TaNbMnRu", "space_group": "P4mm", "property": "electric field gradients and quadrupole couplings", "method": {"name": "r²SCAN", "program": "dft", "known_error": "In our tests on 74 crystals, 83 quadrupole couplings of various elements lay typically 10% from the measured ones, and within 25% four times in five, though small ones can be far off."}, "notes": ["The gradients are for atoms at rest. Vzz is the tensor's principal value of largest size. A coupling is the size of eQVzz/h, for the isotope's tabulated quadrupole moment Q (Stone, IAEA, INDC(NDS)-0833, 2021).", "Spin–orbit coupling is left out, which can move the gradients at and beside Ta. In our tests it moved some heavy elements' by next to nothing, and Bi's in Bi₂Se₃ by over half."], "caution": "Some of these results are doubtful; see the notes after them.", "values": {"sites": {"Ta": {"Vzz_1e21_V_per_m2": -1.35, "asymmetry": 0.0, "isotope": "181Ta", "quadrupole_coupling_size_MHz": 104, "highest_NQR_line_MHz": 22.2}, "Nb": {"Vzz_1e21_V_per_m2": 0.08, "asymmetry": 0.0, "Vzz_axis": "along c", "isotope": "93Nb", "quadrupole_coupling_size_MHz": 0.622, "highest_NQR_line_MHz": 0.104}, "Mn": {"Vzz_1e21_V_per_m2": 0.89, "asymmetry": 0.0, "isotope": "55Mn", "quadrupole_coupling_size_MHz": 7.07, "highest_NQR_line_MHz": 2.12}, "Ru": {"Vzz_1e21_V_per_m2": 0.58, "asymmetry": 0.0, "isotope": "101Ru", "quadrupole_coupling_size_MHz": 6.47, "highest_NQR_line_MHz": 1.94}}}, "structure": {"cell": {"a": 3.086, "c": 6.272}, "sites": [["Ta", "1a", 0, 0, 0], ["Nb", "1a", 0, 0, 0.4744], ["Mn", "1b", 0.5, 0.5, 0.235], ["Ru", "1b", 0.5, 0.5, 0.7449]], "relaxed_in": "r²SCAN", "starting_structure": "a calculated one from the Alexandria database"}, "ground_state": {"method": "r²SCAN", "program": "dft", "energy_above_hull_meV_per_atom": 63, "magnetic_order": "none"}, "notes_on_the_results": {"notes": ["At Nb, a coarser mesh of k-points changes the gradient by 24%.", "By Löwdin's projections, Nb's d orbitals hold 4.26 electrons, and dxy + dx²−y² − (dxz + dyz)/2 − dz² is +0.02, with z along the axis of Vzz. These counts move charge from anions to cations, so they compare only between sites with like neighbours, and to about 0.03 electron. A positive imbalance makes Vzz more positive, but uneven p orbitals, which aren't counted, often outweigh it.", "At Ta, Mn and Ru, a coarser mesh of k-points may change the gradient by up to a quarter, or by 0.04 × 10²¹ V/m² where it is small."]}, "run_times": {"this_property": ["r²SCAN single point with electric field gradients (4 atoms, 16,224 k-points): 25 s on 16 vCPUs (AMD EPYC).", "r²SCAN single point with electric field gradients (4 atoms, 6,084 k-points): 41 s on 4 vCPUs (AMD EPYC).", "r²SCAN single point (4 atoms, 3,388 k-points): 32 s on 4 vCPUs (AMD EPYC).", "Together these used 12 vCPU-minutes."]}}